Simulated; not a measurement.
{"series": "Ions by the loss of H from GeHₙ(CF3), in the gas", "what_changes": "the number of H ligands, n", "about": "These values are gathered from the members' own records, and the series may have further members that aren't given here. A pair of members is compared in the methods that have both. The methods disagree on it if two put it in opposite orders, each by more than any stated margin, and it's otherwise too close to tell if one is within that margin. Signs are counted likewise. A percentage is null where the mean size is within the margin. Agreement between methods doesn't show that they're right.", "quantities": [{"quantity": "the threshold at 0 K of dissociative attachment, with the electron on what is lost, in eV", "methods_and_checks": ["A threshold is the least energy that an electron has to bring for the parts at rest, with no barrier or resonance calculated, and a negative one means that the step gives out energy. Single points in PySCF, in a triple-zeta basis with diffuse functions (quadruple zeta for CCSD(T)), on ωB97X-D3(BJ) structures, with a shared spin–orbit shift and, unless the value is vertical, zero-point energy. A member may never have been made. Each ion has the lowest form that any start reached. Other isomers weren't searched for, and may lie lower. Thresholds of attachment aren't checked against measurements."], "members": [{"member": "e⁻ + GeH(CF3) → Ge(CF3) + H⁻", "ωB97M-V": 2.15, "PBE0-D3(BJ)": 2.23, "r²SCAN-D4": 2.18, "B2GP-PLYP-D3(BJ)": 2.34, "CCSD(T)": 2.22}, {"member": "e⁻ + GeH2(CF3) → GeH(CF3) + H⁻", "ωB97M-V": 1.47, "PBE0-D3(BJ)": 1.74, "r²SCAN-D4": 1.79, "B2GP-PLYP-D3(BJ)": 1.76, "CCSD(T)": 1.59}, {"member": "e⁻ + GeH3(CF3) → GeH2(CF3) + H⁻", "ωB97M-V": 2.83, "PBE0-D3(BJ)": 2.91, "r²SCAN-D4": 2.82, "B2GP-PLYP-D3(BJ)": 3.06, "CCSD(T)": 2.93}], "agreement": {"margin": 0.05, "all methods": {"on_each_member's_sign": {"agree": 3, "disagree": 0}, "on_each_pair's_order": {"agree": 3, "disagree": 0}}, "PBE0-D3(BJ) against ωB97M-V": {"on_each_member's_sign": {"agree": 3, "disagree": 0}, "on_each_pair's_order": {"agree": 3, "disagree": 0}, "mean_difference": 0.143, "mean_absolute_difference_as_percent_of_the_mean_size": 6.7, "mean_absolute_difference_in_changes_between_members_as_percent_of_their_mean_size": 14.0}, "r²SCAN-D4 against ωB97M-V": {"on_each_member's_sign": {"agree": 3, "disagree": 0}, "on_each_pair's_order": {"agree": 3, "disagree": 0}, "mean_difference": 0.113, "mean_absolute_difference_as_percent_of_the_mean_size": 5.6, "mean_absolute_difference_in_changes_between_members_as_percent_of_their_mean_size": 24.3}, "B2GP-PLYP-D3(BJ) against ωB97M-V": {"on_each_member's_sign": {"agree": 3, "disagree": 0}, "on_each_pair's_order": {"agree": 3, "disagree": 0}, "mean_difference": 0.237, "mean_absolute_difference_as_percent_of_the_mean_size": 11.0, "mean_absolute_difference_in_changes_between_members_as_percent_of_their_mean_size": 7.4}, "CCSD(T) against ωB97M-V": {"on_each_member's_sign": {"agree": 3, "disagree": 0}, "on_each_pair's_order": {"agree": 3, "disagree": 0}, "mean_difference": 0.0967, "mean_absolute_difference_as_percent_of_the_mean_size": 4.5, "mean_absolute_difference_in_changes_between_members_as_percent_of_their_mean_size": 3.7}}}, {"quantity": "the threshold at 0 K of dissociative ionisation, in eV", "methods_and_checks": ["A threshold is the least energy that an electron has to bring for the parts at rest, with no barrier or resonance calculated, and a negative one means that the step gives out energy. Single points in PySCF, in a triple-zeta basis with diffuse functions (quadruple zeta for CCSD(T)), on ωB97X-D3(BJ) structures, with a shared spin–orbit shift and, unless the value is vertical, zero-point energy. A member may never have been made. Each ion has the lowest form that any start reached. Other isomers weren't searched for, and may lie lower. The check that follows covers only the members that are marked as within it. On 16 measured thresholds of dissociative ionisation (of halomethanes, three hydrides and three carbonyls), ωB97M-V is off by a mean of 0.25 eV (2.1%), which passes the limit of 3% that was set beforehand, as do its trends."], "members": [{"member": "e⁻ + GeH(CF3) → Ge(CF3)⁺ (rearranged) + H + 2 e⁻", "note": "Ge(CF3)⁺ has 1 stretched or broken F–C bond (2.81 Å) and 1 new Ge–F contact at a bonding distance (1.71 Å). So this value isn't comparable with an intact ion's.", "ωB97M-V": 10.09, "PBE0-D3(BJ)": 10.22, "r²SCAN-D4": 10.21, "B2GP-PLYP-D3(BJ)": 10.08, "CCSD(T)": 10.23}, {"member": "e⁻ + GeH2(CF3) → GeH(CF3)⁺ + H + 2 e⁻", "ωB97M-V": 11.66, "PBE0-D3(BJ)": 11.61, "r²SCAN-D4": 11.72, "B2GP-PLYP-D3(BJ)": 11.69, "CCSD(T)": 11.88}, {"member": "e⁻ + GeH3(CF3) → GeH2(CF3)⁺ + H + 2 e⁻", "ωB97M-V": 11.94, "PBE0-D3(BJ)": 11.87, "r²SCAN-D4": 12.0, "B2GP-PLYP-D3(BJ)": 11.93, "CCSD(T)": 12.1}], "agreement": {"margin": 0.05, "all methods": {"on_each_member's_sign": {"agree": 3, "disagree": 0}, "on_each_pair's_order": {"agree": 3, "disagree": 0}}, "PBE0-D3(BJ) against ωB97M-V": {"on_each_member's_sign": {"agree": 3, "disagree": 0}, "on_each_pair's_order": {"agree": 3, "disagree": 0}, "mean_difference": 0.00333, "mean_absolute_difference_as_percent_of_the_mean_size": 0.7, "mean_absolute_difference_in_changes_between_members_as_percent_of_their_mean_size": 10.8}, "r²SCAN-D4 against ωB97M-V": {"on_each_member's_sign": {"agree": 3, "disagree": 0}, "on_each_pair's_order": {"agree": 3, "disagree": 0}, "mean_difference": 0.08, "mean_absolute_difference_as_percent_of_the_mean_size": 0.7, "mean_absolute_difference_in_changes_between_members_as_percent_of_their_mean_size": 3.2}, "B2GP-PLYP-D3(BJ) against ωB97M-V": {"on_each_member's_sign": {"agree": 3, "disagree": 0}, "on_each_pair's_order": {"agree": 3, "disagree": 0}, "mean_difference": 0.00333, "mean_absolute_difference_as_percent_of_the_mean_size": 0.1, "mean_absolute_difference_in_changes_between_members_as_percent_of_their_mean_size": 2.2}, "CCSD(T) against ωB97M-V": {"on_each_member's_sign": {"agree": 3, "disagree": 0}, "on_each_pair's_order": {"agree": 3, "disagree": 0}, "mean_difference": 0.173, "mean_absolute_difference_as_percent_of_the_mean_size": 1.5, "mean_absolute_difference_in_changes_between_members_as_percent_of_their_mean_size": 4.3}}}, {"quantity": "the threshold at 0 K of dissociative attachment, with the electron on what remains, in eV", "methods_and_checks": ["A threshold is the least energy that an electron has to bring for the parts at rest, with no barrier or resonance calculated, and a negative one means that the step gives out energy. Single points in PySCF, in a triple-zeta basis with diffuse functions (quadruple zeta for CCSD(T)), on ωB97X-D3(BJ) structures, with a shared spin–orbit shift and, unless the value is vertical, zero-point energy. A member may never have been made. Each ion has the lowest form that any start reached. Other isomers weren't searched for, and may lie lower. Thresholds of attachment aren't checked against measurements."], "members": [{"member": "e⁻ + GeH(CF3) → Ge(CF3)⁻ + H", "ωB97M-V": 1.22, "PBE0-D3(BJ)": 1.03, "r²SCAN-D4": 0.94, "B2GP-PLYP-D3(BJ)": 1.12, "CCSD(T)": 1.15}, {"member": "e⁻ + GeH2(CF3) → GeH(CF3)⁻ + H", "ωB97M-V": 0.56, "PBE0-D3(BJ)": 0.56, "r²SCAN-D4": 0.57, "B2GP-PLYP-D3(BJ)": 0.57, "CCSD(T)": 0.58}, {"member": "e⁻ + GeH3(CF3) → GeH2(CF3)⁻ + H", "ωB97M-V": 1.13, "PBE0-D3(BJ)": 1.15, "r²SCAN-D4": 1.14, "B2GP-PLYP-D3(BJ)": 1.18, "CCSD(T)": 1.19}], "agreement": {"margin": 0.05, "all methods": {"on_each_member's_sign": {"agree": 3, "disagree": 0}, "on_each_pair's_order": {"agree": 2, "disagree": 1}}, "PBE0-D3(BJ) against ωB97M-V": {"on_each_member's_sign": {"agree": 3, "disagree": 0}, "on_each_pair's_order": {"agree": 2, "disagree": 1}, "mean_difference": -0.0567, "mean_absolute_difference_as_percent_of_the_mean_size": 7.2, "mean_absolute_difference_in_changes_between_members_as_percent_of_their_mean_size": 31.8}, "r²SCAN-D4 against ωB97M-V": {"on_each_member's_sign": {"agree": 3, "disagree": 0}, "on_each_pair's_order": {"agree": 2, "disagree": 1}, "mean_difference": -0.0867, "mean_absolute_difference_as_percent_of_the_mean_size": 10.3, "mean_absolute_difference_in_changes_between_members_as_percent_of_their_mean_size": 43.9}, "B2GP-PLYP-D3(BJ) against ωB97M-V": {"on_each_member's_sign": {"agree": 3, "disagree": 0}, "on_each_pair's_order": {"agree": 2, "disagree": 1}, "mean_difference": -0.0133, "mean_absolute_difference_as_percent_of_the_mean_size": 5.5, "mean_absolute_difference_in_changes_between_members_as_percent_of_their_mean_size": 22.7}, "CCSD(T) against ωB97M-V": {"on_each_member's_sign": {"agree": 3, "disagree": 0}, "on_each_pair's_order": {"agree": 2, "disagree": 0, "too_close_to_tell": 1}, "mean_difference": 0.00333, "mean_absolute_difference_as_percent_of_the_mean_size": 5.2, "mean_absolute_difference_in_changes_between_members_as_percent_of_their_mean_size": 19.7}}}]}